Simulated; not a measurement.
{"fragment": "CH3F", "formula": "CH3F", "face": "NiSi(111)", "about": "Part of a network of reactions for the thermal atomic layer deposition of NiSi on itself. The slab was cut from the crystal at rev-vdW-DF2's lattice (a = 5.156, b = 3.364, c = 5.600 Å), and is 8.2 Å thick, with its lowest 57% of atoms held and Ni and Si outermost. In rev-vdW-DF2 it had the lowest surface energy, by only 1 to 3%, of 39 endings of 9 low-index faces that aren't polar, each in its smallest cell, at chemical potentials midway between those of the film's equilibria with its two neighbouring solids. In rev-vdW-DF2's tests of this slab with Cl, CO and an adatom, a finer k-mesh than the energies' moved an energy of adsorption by up to 0.01 eV (0.8%), a wider cell (where the site was the same) by 0.009 eV (0.7%), and more held layers by 0.03 eV (2.3%), where the percentages are of those energies' mean size.", "method": "Plane-wave PAW DFT. rev-vdW-DF2 made the structures and vibrations, from starts that learned potentials proposed, and r²SCAN+rVV10, optB88-vdW and RPBE are single points on those structures. optB88-vdW is close kin to rev-vdW-DF2, so their agreement shows little, and RPBE has no dispersion, so it binds large fragments too weakly. A star marks what is adsorbed. Each fragment is alone in its cell on a clean face, where a film that grows is crowded and rough. Energies are electronic, with no zero-point energy unless they say so. The slab is Ni42Si48, with its lowest 51 atoms held, in a cell of 1.16 nm² by 25 Å, with a dipole correction. Its k-mesh is 2×2 shifted for structures and 3×3 shifted for energies, which are extrapolated from a Gaussian smearing of 0.2 eV. Each energy had a search for lower electronic states. rev-vdW-DF2's also tested for a magnet, and the other methods have spin only where it found one. Free molecules and solids were relaxed in rev-vdW-DF2 too, in cells and meshes of their own, and each method has one cutoff for them and the slab. Atoms count as bonded within 1.22 times the sum of their covalent radii plus 0.1 Å, and hollows of different stacking aren't told apart. Wavenumbers are with the slab held still, so by the reduced mass the stretch of a bond to one of its atoms is too low, by up to about half where that atom is much the lighter.", "search": "The learned potential PET-MAD relaxed 40 starts, which were made by docking it at random sites. It then tried 16 changes to the lowest. Another learned potential relaxed 96 more starts. DFT relaxed 5 of the proposed structures.", "known_errors": ["Against 9 binding energies of H, O and small molecules on Ru, Rh and Ir, derived from measurements, the mean absolute error was 0.33 eV (29% of the mean size) in rev-vdW-DF2, 0.49 (43%) in r²SCAN+rVV10, 0.33 (29%) in optB88-vdW and 0.29 (25%) in RPBE. In rev-vdW-DF2, all of them were too strong. RPBE's error is mostly that of NH₃ and two alkanes, which it binds too weakly or not at all. In rev-vdW-DF2, 7 differences between them of over 0.2 eV (0.61 on average) were 25% off, and 100% had the right sign. So rev-vdW-DF2 missed our pass mark (0.2 eV and 25%, with differences under 50% off and 85% right in sign). Trends between faces are barely tested. No measured case had a halogen, a precursor or a large ligand, or was on Mo or a compound.", "A random 75 early fragments were searched again, about three times as hard and from another seed. In rev-vdW-DF2 that found a state over 0.1 eV lower (3% of a mean formation energy) in 6 of them, by at most 0.8 eV. The larger ones among them had had about 50 to 65 starts on PET-MAD, where later ones have 112."], "adsorption_energy_eV": {"reaction": "CH3F(g) → CH3F*", "rev-vdW-DF2": -0.24, "r²SCAN+rVV10": -0.28, "optB88-vdW": -0.29, "RPBE": 0.08, "range": "0.37 eV, 166% of their mean size (0.05 eV without RPBE)", "signs": "differ, but only by RPBE's"}, "formation_energy_eV": {"reaction": "CH4(g) + HF(g) → CH3F* + H2(g)", "rev-vdW-DF2": 0.87, "r²SCAN+rVV10": 0.92, "optB88-vdW": 0.79, "RPBE": 1.29, "range": "0.50 eV, 52% of their mean size (0.13 eV without RPBE)", "signs": "agree"}, "desorption": {"about": "Whole, by detailed balance with an ideal gas, assuming that every collision sticks with no barrier, on 15 sites a nm². It may react sooner. The adsorbate's atoms vibrate harmonically on a rigid slab, with imaginary modes and those under 50 cm⁻¹ raised to that, which understates the entropy of what is loosely bound.", "°C": [200, 300, 400], "rev-vdW-DF2_zero_point_change_on_adsorbing_eV": 0.02, "free_energy_of_adsorption_at_10_Pa_eV": {"rev-vdW-DF2": [0.73, 0.92, 1.11], "r²SCAN+rVV10": [0.69, 0.88, 1.07], "optB88-vdW": [0.69, 0.88, 1.06]}, "log10_rate_constant_per_s": {"rev-vdW-DF2": [12.0, 12.2, 12.3], "r²SCAN+rVV10": [11.5, 11.9, 12.1], "optB88-vdW": [11.5, 11.8, 12.0], "range": [0.5, 0.4, 0.3]}, "unbound_at_this_structure_or_too_weakly_bound_for_a_rate_in": ["RPBE"]}, "in_rev-vdW-DF2": {"bonded": "no bond to the slab", "bonds_to_the_slab_Å": "none, and the nearest contact is 2.89 Å", "own_bonds_Å": {"C1–H2": 1.1, "C1–H3": 1.1, "C1–H4": 1.1, "C1–F5": 1.41}, "bader_charge_e": -0.04, "bader_charges_e": {"C1": 0.52, "H2": 0.03, "H3": 0.04, "H4": 0.04, "F5": -0.66}, "work_function_eV": {"clean": 4.92, "with_it": 4.59}, "largest_move_of_a_slab_atom_Å": 0.05, "wavenumbers_cm-1": "31 42 48 67 86 104 969 1146 1148 1420 1433 1434 2939 3021 3039", "poses_and_their_eV_above_it_on_the_structures_mesh": [["no bond to the slab", 0.0], ["no bond to the slab", 0.03]], "structure_Å": "C1 0.00 0.00 2.90; H2 0.66 0.79 2.51; H3 -1.04 0.17 2.57; H4 0.06 -0.05 3.99; F5 0.43 -1.24 2.38"}, "run_times": ["a search for a fragment's poses with the learned potential PET-MAD (95 atoms): 316 s on 16 vCPUs (AMD EPYC).", "relaxations with a learned potential, and not DFT (95 atoms): 16 s on one shared H100.", "rev-vdW-DF2 relaxation of a slab, 6 runs (90 to 95 atoms): 40 to 349 s each on 16 vCPUs (AMD EPYC, Intel Xeon).", "rev-vdW-DF2 single point on a slab, with a search for lower electronic states, 3 runs (90 to 95 atoms): 27 to 425 s each on 16 vCPUs (AMD EPYC).", "r²SCAN+rVV10 single point on a slab, with a search for lower electronic states, 2 runs (90 to 95 atoms): 124 to 126 s each on 16 vCPUs (AMD EPYC).", "optB88-vdW single point on a slab, with a search for lower electronic states, 2 runs (90 to 95 atoms): 44 to 84 s each on 16 vCPUs (AMD EPYC).", "RPBE single point on a slab, with a search for lower electronic states, 2 runs (90 to 95 atoms): 29 to 66 s each on 16 vCPUs (AMD EPYC).", "rev-vdW-DF2 force constants of an adsorbate by finite differences in the DFT code (95 atoms): 1,577 s on 16 vCPUs (Intel Xeon)."]}